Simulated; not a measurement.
{"formula": "Rb2NbBr5Cl", "space_group": "I4mm", "property": "band gap", "method": {"name": "HSE06, without phonons or spin–orbit coupling", "program": "dft", "known_error": "In our one test on a magnet of a 4d or 5d metal HSE06's gap was about 2 eV wider than the measured one, and in 44 magnetic insulators of 3d metals it missed by 0.7 eV on average."}, "notes": ["Whether the gap is direct is judged in the zone of the magnetic cell, which is twice as large as the crystal's primitive cell and folds its bands.", "An atomic sphere holds only a third to three quarters of a 4d or 5d ion's spin.", "The remaining notes are on the crystal's structure and ground state.", "r²SCAN+rVV10 can choose the wrong magnetic order, or give one to a crystal that really has none."], "values": {"band_gap_eV": 1.53, "gap_type": "direct", "least_direct_gap_eV": 1.53, "sizes_of_the_largest_moments_within_atomic_spheres_μB": {"Nb": 0.63}}, "structure": {"cell": {"a": 7.609, "c": 9.794}, "sites": [["Rb", "4b", 0, 0.5, 0], ["Nb", "2a", 0, 0, 0.2476], ["Br", "2a", 0, 0, 0.506], ["Br", "8c", 0.2421, 0.2421, 0.2504], ["Cl", "2a", 0, 0, 0.0059]], "relaxed_in": "r²SCAN+rVV10", "starting_structure": "a calculated one from the Alexandria database"}, "ground_state": {"method": "r²SCAN+rVV10", "program": "dft", "energy_above_hull_meV_per_atom": 0, "band_gap_eV": 0.44, "magnetic_order": "antiferromagnetic"}, "run_times": {"this_property": ["HSE06 single point with band energies (18 atoms, 16 k-points, bands at 6 k-points, spin-polarised): 2.2 min on 16 vCPUs (Intel Xeon)."]}}